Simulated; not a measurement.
{"formula": "MgCdTe2", "space_group": "Cm", "property": "self-trapping of a carrier as a small polaron", "of": {"carrier": "electron"}, "method": {"name": "r²SCAN+rVV10 supercell at one k-point, searched from several distortions in PBEsol, with the carrier's self-interaction avoided by taking its energy from an orbital of the distorted, neutral cell and its forces from a run with a twentieth of it", "program": "VASP 6.6.1, with our DFT code for the permittivities", "known_error": "In 34 cases in oxides and halides, of which only three were free holes, it agreed with measurement on whether a carrier traps itself."}, "notes": ["A starting distortion around a single atom was calculated for Cd, and for no other element.", "Only a few of the crystal's bonds and sites were distorted, so a trap elsewhere isn't ruled out.", "The values leave out spin–orbit coupling.", "The remaining notes are on the crystal's structure and ground state.", "The gap in r²SCAN+rVV10 is typically 20 to 30% too narrow, by our tests.", "With spin–orbit coupling a gap in r²SCAN+rVV10 is usually too narrow, so it needn't be nearer the real one than the gap without."], "values": {"trapping_energy_eV": 0.0}, "structure": {"cell": {"a": 15.197, "b": 4.586, "c": 7.92, "beta": 100.07}, "sites": [["Mg", "2a", 0, 0, 0], ["Mg", "2a", 0.2507, 0, 0.7508], ["Cd", "2a", 0.5011, 0, 0.5003], ["Cd", "2a", 0.7504, 0, 0.2471], ["Te", "2a", 0.065, 0, 0.6922], ["Te", "2a", 0.3123, 0, 0.4398], ["Te", "2a", 0.5613, 0, 0.1826], ["Te", "2a", 0.814, 0, 0.9322]], "relaxed_in": "r²SCAN+rVV10", "starting_structure": "a calculated one from the Alexandria database"}, "ground_state": {"method": "r²SCAN+rVV10", "program": "our DFT code", "energy_above_hull_meV_per_atom": 2, "magnetic_order": "none"}, "notes_on_the_results": {"notes": ["The supercell has 48 atoms, and its images lie 12.1 Å apart. In that cell, at one mean-value k-point, away from Γ, VASP relaxed two starting distortions with PBEsol, in which none bound the electron, and then the likeliest of them with r²SCAN+rVV10. In r²SCAN+rVV10, at that k-point, the undistorted cell's lowest empty orbital is 59% on Te, 34% on Cd and 7% on Mg, counting only what lies within spheres about the atoms, which would miss much of it if it is s-like.", "No self-trapped electron was found. From the likeliest starting structure it spread too far to count as localised in both functionals, even when the forces that it exerts on the atoms were artificially increased. So the trapping energy is given as 0. A large polaron, wider than the cell, isn't ruled out."]}, "run_times": {"this_property": ["Our DFT code, r²SCAN single point, 2 runs (8 atoms): 9 s (36 k-points) and 25 s (128 k-points) on 4 vCPUs.", "Our DFT code, r²SCAN single point with band energies (8 atoms, 36 k-points, bands at 100 k-points): 13 s on 16 vCPUs (AMD EPYC).", "Our DFT code, r²SCAN single point with band energies, 3 runs (8 atoms, 36 k-points): from 8 s (bands at 10 k-points) to 10 s (bands at 15 k-points) on 4 vCPUs (AMD EPYC), summing to 27 s.", "Our DFT code, r²SCAN DFPT Γ-point phonons, permittivity and Born charges with their ground state (8 atoms, 72 k-points, further k-points of its own for the field's response): 1.8 min on 16 vCPUs (AMD EPYC).", "pydefect, finite-size charge corrections: 3 s on 4 vCPUs (AMD EPYC)."]}}